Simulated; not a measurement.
{"formula": "C15H15NO5", "space_group": "P-1", "property": "electric field gradients and quadrupole couplings", "method": {"name": "r²SCAN+rVV10", "program": "dft", "known_error": "In our tests on 74 crystals, 83 quadrupole couplings of various elements lay typically 10% from the measured ones, and within 25% four times in five, though small ones can be far off."}, "notes": ["The gradients are for atoms at rest. Vzz is the tensor's principal value of largest size. A coupling is the size of eQVzz/h, for the isotope's tabulated quadrupole moment Q (Stone, IAEA, INDC(NDS)-0833, 2021). A site's number counts its element's sites in the structure's order.", "Our tests had no ²H, and no ¹⁴N in a molecule. Where water or a CH₃, NH₃ or NH₄ group turns, a measured coupling is an average, and can be far smaller.", "The remaining notes are on the crystal's structure and ground state.", "In a crystal of molecules, the gap in r²SCAN+rVV10 was typically 35 to 45% narrower than by G₀W₀ in our tests."], "caution": "Some of these results are doubtful; see the notes after them.", "structure": {"cell": {"a": 7.185, "b": 8.877, "c": 11.063, "alpha": 67.62, "beta": 81.13, "gamma": 86.84}, "sites": [["C", "2i", 0.1097, 0.097, 0.0936], ["C", "2i", 0.1116, 0.1597, 0.558], ["C", "2i", 0.1585, 0.5029, 0.8188], ["C", "2i", 0.2266, 0.0652, 0.2019], ["C", "2i", 0.2981, 0.5987, 0.4221], ["C", "2i", 0.2832, 0.6892, 0.6083], ["C", "2i", 0.3218, 0.5077, 0.2355], ["C", "2i", 0.3217, 0.6329, 0.2829], ["C", "2i", 0.3325, 0.5428, 0.1016], ["C", "2i", 0.3311, 0.7967, 0.1931], ["C", "2i", 0.3271, 0.7148, 0.4677], ["C", "2i", 0.3469, 0.7042, 0.013], ["C", "2i", 0.3471, 0.8306, 0.0582], ["C", "2i", 0.3838, 0.1203, 0.6582], ["C", "2i", 0.4013, 0.8781, 0.369], ["H", "2i", 0.0446, -0.0132, 0.0983], ["H", "2i", 0, 0.182, 0.105], ["H", "2i", 0.0481, 0.2317, 0.6144], ["H", "2i", 0.0788, 0.2093, 0.4575], ["H", "2i", 0.0654, 0.0332, 0.6078], ["H", "2i", 0.0696, 0.5993, 0.8344], ["H", "2i", 0.0802, 0.3892, 0.8563], ["H", "2i", 0.1952, 0.1522, -0.0031], ["H", "2i", 0.2502, 0.4785, 0.4899], ["H", "2i", 0.2846, 0.489, 0.8657], ["H", "2i", 0.3136, 0.3821, 0.3043], ["H", "2i", 0.3304, 0.4434, 0.068], ["H", "2i", 0.3589, 0.7344, 0.9072], ["H", "2i", 0.3592, 0.954, -0.0136], ["H", "2i", 0.3609, 0.9744, 0.4067], ["O", "2i", 0.2319, 0.1633, 0.2547], ["O", "2i", 0.2116, 0.5393, 0.6804], ["O", "2i", 0.291, 0.0841, 0.766], ["O", "2i", 0.3025, 0.7907, 0.6544], ["O", "2i", 0.3136, 0.1663, 0.5448], ["N", "2i", 0.3223, 0.9187, 0.2465]], "relaxed_in": "r²SCAN+rVV10", "starting_structure": "a measured one from the Crystallography Open Database"}, "values": {"sites": {"C1": {"Vzz_1e21_V_per_m2": 1.09, "asymmetry": 0.57}, "C2": {"Vzz_1e21_V_per_m2": 4.98, "asymmetry": 0.06}, "C3": {"Vzz_1e21_V_per_m2": 4.83, "asymmetry": 0.04}, "C4": {"Vzz_1e21_V_per_m2": 3.6, "asymmetry": 0.75}, "C5": {"Vzz_1e21_V_per_m2": 3.69, "asymmetry": 0.24}, "C6": {"Vzz_1e21_V_per_m2": -3.23, "asymmetry": 0.86}, "C7": {"Vzz_1e21_V_per_m2": 3.36, "asymmetry": 0.18}, "C8": {"Vzz_1e21_V_per_m2": 2.21, "asymmetry": 0.37}, "C9": {"Vzz_1e21_V_per_m2": 2.92, "asymmetry": 0.07}, "C10": {"Vzz_1e21_V_per_m2": -2.9, "asymmetry": 0.05}, "C11": {"Vzz_1e21_V_per_m2": -1.62, "asymmetry": 0.57}, "C12": {"Vzz_1e21_V_per_m2": 3.38, "asymmetry": 0.06}, "C13": {"Vzz_1e21_V_per_m2": 2.66, "asymmetry": 0.3}, "C14": {"Vzz_1e21_V_per_m2": 3.48, "asymmetry": 0.95}, "C15": {"Vzz_1e21_V_per_m2": 2.82, "asymmetry": 0.79}, "H1": {"Vzz_1e21_V_per_m2": 2.82, "asymmetry": 0.05, "isotope": "2H", "quadrupole_coupling_size_MHz": 0.195, "highest_NQR_line_MHz": 0.149}, "H2": {"Vzz_1e21_V_per_m2": 2.83, "asymmetry": 0.03, "isotope": "2H", "quadrupole_coupling_size_MHz": 0.195, "highest_NQR_line_MHz": 0.148}, "H3": {"Vzz_1e21_V_per_m2": 2.74, "asymmetry": 0.1, "isotope": "2H", "quadrupole_coupling_size_MHz": 0.189, "highest_NQR_line_MHz": 0.146}, "H4": {"Vzz_1e21_V_per_m2": 2.75, "asymmetry": 0.1, "isotope": "2H", "quadrupole_coupling_size_MHz": 0.19, "highest_NQR_line_MHz": 0.147}, "H5": {"Vzz_1e21_V_per_m2": 2.7, "asymmetry": 0.08, "isotope": "2H", "quadrupole_coupling_size_MHz": 0.187, "highest_NQR_line_MHz": 0.144}, "H6": {"Vzz_1e21_V_per_m2": 2.73, "asymmetry": 0.1, "isotope": "2H", "quadrupole_coupling_size_MHz": 0.189, "highest_NQR_line_MHz": 0.146}, "H7": {"Vzz_1e21_V_per_m2": 2.81, "asymmetry": 0.09, "isotope": "2H", "quadrupole_coupling_size_MHz": 0.194, "highest_NQR_line_MHz": 0.15}, "H8": {"Vzz_1e21_V_per_m2": 2.77, "asymmetry": 0.03, "isotope": "2H", "quadrupole_coupling_size_MHz": 0.191, "highest_NQR_line_MHz": 0.145}, "H9": {"Vzz_1e21_V_per_m2": 2.87, "asymmetry": 0.04, "isotope": "2H", "quadrupole_coupling_size_MHz": 0.199, "highest_NQR_line_MHz": 0.151}, "H10": {"Vzz_1e21_V_per_m2": 2.73, "asymmetry": 0.09, "isotope": "2H", "quadrupole_coupling_size_MHz": 0.189, "highest_NQR_line_MHz": 0.146}, "H11": {"Vzz_1e21_V_per_m2": 2.82, "asymmetry": 0.05, "isotope": "2H", "quadrupole_coupling_size_MHz": 0.195, "highest_NQR_line_MHz": 0.148}, "H12": {"Vzz_1e21_V_per_m2": 2.91, "asymmetry": 0.05, "isotope": "2H", "quadrupole_coupling_size_MHz": 0.201, "highest_NQR_line_MHz": 0.154}, "H13": {"Vzz_1e21_V_per_m2": 2.76, "asymmetry": 0.05, "isotope": "2H", "quadrupole_coupling_size_MHz": 0.191, "highest_NQR_line_MHz": 0.146}, "H14": {"Vzz_1e21_V_per_m2": 2.86, "asymmetry": 0.06, "isotope": "2H", "quadrupole_coupling_size_MHz": 0.198, "highest_NQR_line_MHz": 0.151}, "H15": {"Vzz_1e21_V_per_m2": 2.54, "asymmetry": 0.04, "isotope": "2H", "quadrupole_coupling_size_MHz": 0.176, "highest_NQR_line_MHz": 0.134}, "O1": {"Vzz_1e21_V_per_m2": -15.5, "asymmetry": 0.09, "isotope": "17O", "quadrupole_coupling_size_MHz": 9.62, "highest_NQR_line_MHz": 2.88}, "O2": {"Vzz_1e21_V_per_m2": 16.1, "asymmetry": 0.42, "isotope": "17O", "quadrupole_coupling_size_MHz": 9.95, "highest_NQR_line_MHz": 2.89}, "O3": {"Vzz_1e21_V_per_m2": -14.6, "asymmetry": 0.05, "isotope": "17O", "quadrupole_coupling_size_MHz": 9.04, "highest_NQR_line_MHz": 2.71}, "O4": {"Vzz_1e21_V_per_m2": -14.9, "asymmetry": 0.01, "isotope": "17O", "quadrupole_coupling_size_MHz": 9.23, "highest_NQR_line_MHz": 2.77}, "O5": {"Vzz_1e21_V_per_m2": 15.6, "asymmetry": 0.41, "isotope": "17O", "quadrupole_coupling_size_MHz": 9.67, "highest_NQR_line_MHz": 2.81}, "N": {"Vzz_1e21_V_per_m2": -8.84, "asymmetry": 0.06, "Vzz_axis": "at 88° to its shortest bond (to C)", "isotope": "14N", "quadrupole_coupling_size_MHz": 4.37, "highest_NQR_line_MHz": 3.34}}}, "ground_state": {"method": "r²SCAN+rVV10", "program": "dft", "energy_above_hull_meV_per_atom": 211, "magnetic_order": "none"}, "notes_on_the_results": {"notes": ["By Löwdin's projections, N's p orbital along the axis of Vzz holds 1.58 electrons, and the two across it 1.18 each on average. These counts move charge from anions to cations, so they compare only between sites with like neighbours, and to about 0.03 electron. In our tests such counts followed large changes of a gradient, but not always those of about 10%.", "Where the asymmetry is near 1, Vzz's sign and axis say little."]}, "run_times": {"this_property": ["r²SCAN+rVV10 single point with electric field gradients (72 atoms, 72 k-points): 28 s on 16 vCPUs (AMD EPYC).", "r²SCAN+rVV10 single point (72 atoms, 72 k-points): 73 s on 16 vCPUs (Intel Xeon).", "Together these used 27 vCPU-minutes."]}}